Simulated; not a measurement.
{"formula": "NiIBr", "space_group": "P6_3mc", "property": "magnetic ground state among collinear orders", "method": {"name": "r²SCAN+U+rVV10 (U = 2.4 eV on Ni)", "program": "dft", "known_error": "On oxides and halides with a U in our tests, it told rightly whether a magnet has a net moment or is an antiferromagnet in 158 of 184, missed measured ordered moments by 0.3 μB on average, and gave an order to 10 of 11 that really have none. Its competing phases and elements may have used any of our builds. Put on one zero, their energies agreed within 0.13 meV per atom in nine of ten, but about one magnetic run in fifty ended in another state."}, "notes": ["The moments are spins alone, and a site's is that within a sphere whose radius is about 0.4 of its atom's shortest bond.", "The values with spin–orbit coupling rest on a further run, with no atom moved and the spins started along c. All the others leave it out.", "In our tests on five chlorides and bromides, the gap in r²SCAN with a U was up to 1.5 eV too narrow.", "With spin–orbit coupling a gap in r²SCAN+U+rVV10 is usually too narrow, so it needn't be nearer the real one than the gap without."], "caution": "Some of these results are doubtful; see the notes after them.", "values": {"magnetic_order": "antiferromagnetic", "kind_of_order_is_decided_in_this_method": true, "net_moment_μB_per_formula_unit": 0.0, "site_moments_μB": {"Ni": [1.57, -1.57], "I": [0.17, -0.17], "Br": [0.12, -0.12]}, "with_spin_orbit": {"sizes_of_spin_moments_μB": {"Ni": 1.56, "I": 0.17}}, "without_it_on_the_same_k_points": {"sizes_of_spin_moments_μB": {"Ni": 1.57, "I": 0.17}}, "list_of_orders": [{"order": "the ground state's order (spins opposed in none of the Ni–Ni pairs at 3.82 Å, none at 6.62 Å and all at 6.74 Å)", "energy_meV_per_magnetic_atom": -3.2}, {"order": "spins opposed in none of the Ni–Ni pairs at 3.82 Å, none at 6.62 Å and half at 6.74 Å", "energy_meV_per_magnetic_atom": -1.6}, {"order": "parallel spins", "energy_meV_per_magnetic_atom": 0}, {"order": "spins opposed in 2/3 of the Ni–Ni pairs at 3.82 Å, 1/3 at 6.62 Å and 1/3 at 6.74 Å", "energy_meV_per_magnetic_atom": 5.1}]}, "structure": {"cell": {"a": 3.819, "c": 12.698}, "sites": [["Ni", "2b", "1/3", "2/3", 0], ["I", "2a", 0, 0, 0.1247], ["Br", "2b", "1/3", "2/3", 0.3905]], "relaxed_in": "r²SCAN+U+rVV10 (U = 2.4 eV on Ni)", "starting_structure": "a calculated one, made by putting other elements into a structure from the Materials Project or the Crystallography Open Database and relaxing it with the learned potential PET-OMat"}, "ground_state": {"method": "r²SCAN+U+rVV10", "program": "dft", "energy_above_hull_meV_per_atom": 26}, "notes_on_the_results": {"notes": ["By their coarse meshes of k-points, the list's energies can be several meV off.", "The crystal's relaxation began in space group Cmc2_1 with 6 atoms in the primitive cell, and ended within 0.03 Å of the higher symmetry of space group P6_3mc.", "Spins are parallel out to 6.61 Å, and opposed in all of the Ni–Ni pairs at 6.72 Å and in none at 7.64 Å. The spins form alternating (001) layers, 6.3 Å apart.", "This is the lowest state found from 14 collinear starts. The list's distances and energies, per Ni, are from rougher runs with fewer k-points, on the structure relaxed from parallel spins. With the two compared states relaxed and with the full k-points, this state lies 3.3 meV per Ni below parallel spins. The list leaves out further states, from +6.3 up.", "By our own fit to the orders' energies, the couplings compete. So a non-collinear order, which this search leaves out, may be lower."]}}